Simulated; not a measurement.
{"formula": "Eu6PoO12", "space_group": "R-3", "property": "Bader charges", "method": {"name": "r²SCAN, with Bader's analysis of the density", "program": "our DFT code", "known_error": "In our tests on over 100 crystals, our DFT code's and VASP's mean charges of an element differed by 0.01 e in the median, and by about 0.3 e at most, in perchlorates, where our DFT code's match a calculation with all the electrons."}, "notes": ["Sites are numbered by element in the order of the structure's list, and are given only where an element's atoms differ by 0.05 e or more.", "A Bader charge is not an oxidation state: in a salt it's usually smaller, and in an alloy it also counts how the atoms share the space.", "Our own script averages the atoms' charges, and gives any maximum of the density on a bond between two like atoms of a non-metal or metalloid to those atoms.", "The values leave out spin–orbit coupling.", "The remaining notes are on the crystal's structure and ground state.", "Nearly all the compounds of Po from which the hull is built are copies of like elements' compounds, so a missing competing phase is likelier than usual.", "r²SCAN puts Eu's filled 4f levels too high, which narrows the gap of a compound of divalent Eu or closes it, and its volume can be 5% too small. It also binds trivalent Eu too weakly, by about 0.6 eV for each Eu atom beyond its usual error, in our test against measurement.", "Beside the open 4f shell of trivalent Ce, Eu or Yb, the gap in r²SCAN usually opens at the 4f levels, and was 4 to 8 times too narrow in our tests on five oxides.", "r²SCAN can choose the wrong magnetic order, or give one to a crystal that really has none."], "caution": "The crystal's structure or ground state is in some doubt; see the notes after the results.", "values": {"mean_charges_e": {"Eu": 2.07, "Po": 2.96, "O": -1.28}, "charges_of_unlike_sites_e": {"O1": -1.31, "O2": -1.25}, "mean_basin_volumes_Å3": {"Eu": 15.3, "Po": 12.2, "O": 14.7}}, "structure": {"cell": {"a": 10.035, "c": 9.635}, "sites": [["Eu", "18f", 0.0438, 0.2544, 0.6477], ["Po", "3a", 0, 0, 0], ["O", "18f", 0.0315, 0.2246, 0.4009], ["O", "18f", 0.0453, 0.1937, 0.8893]], "relaxed_in": "r²SCAN", "starting_structure": "a guess, made by putting other elements into another crystal's structure, with its cell estimated from like compounds, by learned potentials and a fit to DFT's volumes"}, "ground_state": {"method": "r²SCAN", "program": "our DFT code", "energy_above_hull_meV_per_atom": 0, "magnetic_order": "ferromagnetic"}, "notes_on_the_results": {"notes": ["The remaining notes are on the crystal's structure and ground state.", "Its Eu has a moment of about 6 μB, which marks it as trivalent, or nearly so. The real trivalent ion has no moment in its ground state, since its orbital moment, which is left out here, cancels its spin. r²SCAN also puts its one empty majority-spin 4f level at or just above the Fermi level, which closes any real gap or makes it far too narrow."]}, "run_times": {"this_property": ["Our DFT code, r²SCAN single point with Bader charges (19 atoms, 192 k-points, spin-polarised): 75 s on 16 vCPUs (Intel Xeon)."]}}